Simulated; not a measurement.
{"formula": "CeTm3S6", "space_group": "P2_1/m", "property": "altermagnetism and spin splitting", "method": {"name": "r²SCAN", "program": "our DFT code", "known_error": "Its classing of a given order agreed with a second analysis for all 137 antiferromagnets in our tests, so it is as sure as the calculated order and structure."}, "notes": ["These values belong to the calculated collinear order, which may well not be the real one, and another order would have others.", "The class leaves out the moments of the 4f electrons that are held in the core, and so holds only while those have no order of their own.", "The remaining notes are on the crystal's structure and ground state.", "Tm is calculated as trivalent, with its 4f electrons held in the core, so their moment and levels are left out. Its PAW file is pslibrary's, regenerated with an added f projector that was set by agreement with VASP.", "r²SCAN leaves the 4f electron of trivalent Ce at the Fermi level, which can make an insulator a metal. A partly filled 4f shell has several states in r²SCAN, and a calculation can end in one that is up to 0.1 eV per atom above the lowest. Tm's empty 4f level may really lie below the conduction band, and narrow the gap.", "Beside the open 4f shell of trivalent Ce, Eu or Yb, the gap in r²SCAN usually opens at the 4f levels, and was 4 to 8 times too narrow in our tests on five oxides.", "r²SCAN can choose the wrong magnetic order, or give one to a crystal that really has none."], "caution": "The crystal's structure or ground state is in some doubt; see the notes after the results.", "values": {"is_altermagnet_without_the_4f_moments_of_Tm": false, "largest_spin_moment_within_a_sphere_without_the_4f_moments_of_Tm_μB": 0.98}, "structure": {"cell": {"a": 10.968, "b": 3.95, "c": 11.221, "beta": 108.91}, "sites": [["Ce", "2e", 0.0502, 0.25, 0.1955], ["Tm", "2e", 0.1612, 0.25, 0.5875], ["Tm", "2e", 0.4436, 0.25, 0.3335], ["Tm", "2e", 0.6787, 0.25, 0.001], ["S", "2e", 0.1208, 0.25, 0.9636], ["S", "2e", 0.3931, 0.25, 0.5572], ["S", "2e", 0.478, 0.25, 0.1116], ["S", "2e", 0.7307, 0.25, 0.7704], ["S", "2e", 0.8018, 0.25, 0.2511], ["S", "2e", 0.9181, 0.25, 0.5914]], "relaxed_in": "r²SCAN", "starting_structure": "a calculated one from the Materials Project"}, "ground_state": {"method": "r²SCAN", "program": "our DFT code", "energy_above_hull_meV_per_atom": 0, "magnetic_order_without_the_4f_moments_of_Tm": "antiferromagnetic", "kind_of_order_is_decided_in_this_method": false}, "notes_on_the_results": {"notes": ["In the calculated order, spins are opposed in all of the Ce–Ce pairs at 3.95 Å and in half at 4.61 Å. The real crystal's pattern can be another.", "It isn't an altermagnet, since a translation takes one spin's atoms to the other's, which makes the two spins' bands the same at every k-point. None of the orders that were searched is one.", "The remaining notes are on the crystal's structure and ground state.", "The magnetic order is undecided, since the states that were compared may fill their orbitals differently."]}}